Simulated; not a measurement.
{"material": "anatase TiO₂ with 2 Nd for Ti and 1 O vacancy in 8 formula units, in the lowest arrangement found, stress-free", "wanted": "its permittivity, soft modes and gap, as a capacitor's dielectric", "series": ["anatase TiO₂ with 2 M for Ti and 1 O vacancy in 8 formula units, in the lowest arrangement found, stress-free: M changes", "anatase TiO₂ with n times 2 Nd for Ti and 1 O vacancy, in the lowest arrangement found, stress-free: the share changes"], "method": "Plane-wave PAW DFT in VASP 6.6.1 (a patched build, r10), at 0 K and without spin, in a neutral periodic cell, Ti₆Nd₂O₁₅. It has a cutoff of 600 eV, mostly the GW potentials, a correction for Pulay stress, and 8 k-points, moved a quarter of a step off Γ. The 4f shell of Nd is held in the core. The learned potential PET-MAD relaxed all 13 distinct arrangements of the added and missing atoms. It then searched for distortions from 215 shaken starts, and PBEsol relaxed its lowest 2 minima and went on from the lowest. The arrangements had two searches, of which the second and longer favoured symmetric ones, and replaced the first only if PBEsol put it 3 meV per formula unit lower. Each functional relaxed the atoms and the lattice itself, and went on downhill wherever a vibration at Γ was unstable, alone or with a strain, whose stiffness was taken from the learned potential. So only distortions with this cell's period were tried. Force constants are by central differences: along all 66 directions in PBEsol, and along the soft and polar ones (19 in r²SCAN+rVV10 and 24 in the LDA) in the others, with PBEsol's between the rest. Optical permittivities and Born charges are by perturbation theory, which VASP doesn't have for meta-GGAs. So each permittivity that is labelled r²SCAN+rVV10 has that functional's structure and forces, but PBEsol's optical part and Born charges on that structure. For fields of 1 MV/cm, the atoms are relaxed at fixed strain under the field's forces on their zero-field Born charges, with the symmetry that the field leaves. Gaps are on a finer mesh through Γ. A hybrid's is for the r²SCAN+rVV10 structure, as PBEsol's gap there plus the hybrid's change from it on a coarse mesh. The dielectric-dependent hybrid is PBE0 with its share of exact exchange set to 1 over PBEsol's mean optical permittivity there.", "definitions": "Permittivities are relative and at fixed strain, for one domain with classical ions at 0 K, and have no part from moving walls, hopping defects or carriers. a, b and c are the conventional axes of the ideal anatase structure, as this cell deforms them. Where it shears them, values along a, b and c are along the three perpendicular directions that lie nearest to them. A mean is a third of the trace. A numerical range is for every force constant being 0.1 eV/Å² stiffer or softer, and a permittivity is given as over a value where a direction that carries a dipole is too flat to resolve. The permittivity between two fields is the change in electric displacement over the change in field, each applied to the relaxed cell. An axis's soft mode is the lowest transverse vibration that gives at least a tenth of the ions' permittivity along it, or else the one that gives most. Where several give about a tenth, a slight change in the forces can change which that is. A negative frequency is an imaginary one. A polar distortion is one that allows a polarisation which the ions on their ideal sites wouldn't, and may be only a dopant's off-centring. Shifts are from the nearest ideal sites, less the anions' mean shift. Their polarisation has no part from the electrons, and includes that of the atoms that move around a dopant or vacancy, which isn't ferroelectricity. Space groups hold within 0.012 Å, and coordinations are Hoppe's effective ones. A cell's framework is the bonds of the cations on Ti's sites, up to 1.3 times each one's mean length. The cell counts as its phase while it keeps most of the ideal framework's bonds, gains few others, and keeps roughly its shape, so it may be tilted, distorted, or rebuilt around a dopant.", "known_errors": ["Against measurements, where the first method is judged by marks that were set beforehand. In these checks alone, a cell with any polar distortion counts as having a 1/ε of 0, since none of the measured crystals is ferroelectric.", "1/ε of rutile, anatase, SnO₂ and GeO₂ at room temperature, in r²SCAN+rVV10, PBEsol and the LDA: 7 values are off by a mean 27%, 31% and 21%, or with signs −23%, −31% and −19% (mark 20%). That misses.", "1/ε of rutile, titanates and BaZrO₃ under 50 K, in r²SCAN+rVV10, PBEsol and the LDA: 6 values are off by a mean 32%, 49% and 31%, or with signs −27%, −49% and −2.7% (mark 20%). That misses.", "1/ε between undoped oxides or their axes, in r²SCAN+rVV10, PBEsol and the LDA: 20 changes are off by 23%, 24% and 26% of their mean size (mark 50%); the sign is right in 20, 20 and 20 of 20 (mark 80%). That passes. Scored again afterwards, with each polar cell's own permittivity: 20 changes are off by 24%, 26% and 26% of their mean size; the sign is right in 20, 19 and 20 of 20.", "1/ε with doping or alloying, in rutile, perovskites and MgO, where Al in rutile has only a sign, in r²SCAN+rVV10, PBEsol and the LDA: 7 changes are off by 132%, 122% and 136% of their mean size (mark 50%); the sign is right in 8, 5 and 7 of 10 (mark 80%). That misses. Scored again afterwards, with each polar cell's own permittivity: 7 changes are off by 62%, 72% and 63% of their mean size; the sign is right in 8, 6 and 7 of 10.", "SrTiO₃'s permittivity between ±1 MV/cm at room temperature, from a fit that is probably extrapolated, and which of two directions in rutile a field lowers more, in r²SCAN+rVV10, PBEsol and the LDA: 1 value is off by 39%, 54% and 17%, or with signs 39%, 54% and 17% (mark 30%); the sign is right in 1, 1 and 1 of 1 (mark 100%). That misses.", "Undoped oxides' soft modes at room temperature, in r²SCAN+rVV10, PBEsol and the LDA: 11 values are off by a mean 17%, 27% and 15%, or with signs −14%, −27% and −9% (mark 15%). That misses.", "Undoped oxides' lattice constants at room temperature, in r²SCAN+rVV10, PBEsol and the LDA: 12 values are off by a mean 0.2%, 0.3% and 1.2%, or with signs −0.2%, −0.3% and −1.2% (mark 0.5%). That passes.", "Undoped oxides' optical permittivity, which for the first method is PBEsol's on its structure, in r²SCAN+rVV10, PBEsol and the LDA: 7 values are off by a mean 15%, 16% and 15%, or with signs 15%, 16% and 15% (mark 10%). That misses.", "Undoped oxides' gaps, mostly optical ones, in HSE06, the dielectric-dependent hybrid, r²SCAN+rVV10, PBEsol and the LDA: 18 values are off by a mean 8%, 6%, 29%, 42% and 40%, or with signs −2.6%, 3.0%, −29%, −42% and −40% (mark 10%); 11 changes are off by 38%, 20%, 38%, 48% and 43% of their mean size (mark 50%); the sign is right in 10, 11, 10, 9 and 10 of 11 (mark 80%). That passes.", "A ferroelectric cell's permittivity is that of one frozen domain. So a dopant or strain that makes it more polar can lower it here, and yet raise it at room temperature, by bringing the Curie point nearer. No such permittivity has a check against measurements.", "A finer k-mesh moved a soft mode's force constant by up to 0.1 eV/Å² in rutile, anatase and SrTiO₃, which is about 3% of a permittivity of 100, and 30% of one of 1,000. Equivalent axes can differ by as much. Four cases were repeated whole on finer meshes, which moved their gaps by under 1%.", "In the first 63 repeats in Quantum ESPRESSO, with other potentials, PBEsol's 1/ε differed by a median 3%. Soft crystals differed more: KTaO₃'s permittivity was about 330 here and 2,500 there, and BaO's 109 and 75.", "A doped cell is one arrangement, and not an average over them. So the arrangement, and the cell's shape, can decide the sign of a change, and of a trend with the share.", "The learned potential slightly favours polar forms. Of the first 135 cells that were searched again from another seed, two ended lower, by 1 and 4 meV per formula unit. "], "doubts": ["Some of these results are doubtful; see the notes after them."], "static_permittivity_along_a_b_c": {"r²SCAN+rVV10": [23.7, 16.9, 14.8], "PBEsol": [25.1, 15.7, 15.5], "LDA": [21.2, 18.5, 15.1]}, "mean_static_permittivity": {"r²SCAN+rVV10": 18.5, "PBEsol": 18.8, "LDA": 18.3}, "principal_static_permittivities": {"r²SCAN+rVV10": [14.1, 17.5, 23.7], "PBEsol": [14.4, 16.8, 25.2], "LDA": [14.4, 18.8, 21.5]}, "optical_permittivity_along_a_b_c": {"PBEsol on the r²SCAN+rVV10 structure": [5.22, 4.85, 4.93], "PBEsol": [5.18, 4.78, 4.92], "LDA": [5.29, 5.0, 5.05]}, "along a (the most polarisable axis in PBEsol)": {"static_permittivity's_numerical_range": {"r²SCAN+rVV10": [23.4, 24.1], "PBEsol": [24.7, 25.5], "LDA": [20.9, 21.4]}, "permittivity_between_fields_of_±1_MV_per_cm": {"r²SCAN+rVV10": 23.7, "PBEsol": 25.0, "LDA": 21.1}, "energy_stored_in_each_field_J_per_cm3": {"r²SCAN+rVV10": [1.01, 1.0], "PBEsol": [1.08, 1.04], "LDA": [0.89, 0.88]}}, "soft_mode_along_a_b_c_per_cm": {"r²SCAN+rVV10": [220, 63, 587], "PBEsol": [214, 188, 578], "LDA": [223, 514, 177]}, "its_share_of_the_ions'_permittivity": {"r²SCAN+rVV10": [0.14, 0.11, 0.14], "PBEsol": [0.13, 0.15, 0.12], "LDA": [0.11, 0.17, 0.12]}, "the_cell's_lowest_and_highest_optical_vibration_per_cm": {"PBEsol": [53, 884]}, "gap_eV": {"r²SCAN+rVV10": 2.96, "PBEsol": 2.68, "LDA": 2.63, "HSE06": 4.12, "dielectric-dependent hybrid": 4.4}, "dielectric-dependent_hybrid's_share_of_exact_exchange": 0.2, "space_group": {"r²SCAN+rVV10": "P1, with a polar distortion", "PBEsol": "P1, with a polar distortion", "LDA": "P1, with a polar distortion"}, "a_b_c_A": {"r²SCAN+rVV10": [3.717, 3.945, 10.781], "PBEsol": [3.716, 3.968, 10.729], "LDA": [3.679, 3.88, 10.683]}, "angles_deg": {"r²SCAN+rVV10": [99.1, 89.5, 94.9], "PBEsol": [98.8, 89.5, 94.8], "LDA": [98.8, 89.8, 94.9]}, "volume_per_formula_unit_A3": {"r²SCAN+rVV10": 38.89, "PBEsol": 38.94, "LDA": 37.54}, "what_explains_them_in_r²SCAN+rVV10": {"by_element": {"Ti": {"mean_bond_A": 1.881, "shortest_bond_A": 1.783, "coordination": 4.7, "largest_shift_A": 0.81, "mean_PBEsol_born_charge_along_a_b_c_e": [5.43, 4.86, 4.73]}, "Nd": {"mean_bond_A": 2.39, "shortest_bond_A": 2.306, "coordination": 6.3, "largest_shift_A": 0.88, "mean_PBEsol_born_charge_along_a_b_c_e": [4.5, 4.12, 4.62]}, "O": {"largest_shift_A": 1.41, "mean_PBEsol_born_charge_along_a_b_c_e": [-2.77, -2.49, -2.51]}}, "framework's_bonds": {"ideal": 45, "lost": 2, "new": 2}, "cations_on_the_sites_beside_each_anion_vacancy": ["Ti Ti Ti"], "valence_edge": {"over_the_mean_potential_at_the_oxygen_cores_eV": 122.17, "elements'_shares": {"O": 0.94, "Ti": 0.06}}, "conduction_edge": {"over_the_mean_potential_at_the_oxygen_cores_eV": 125.13, "elements'_shares": {"Ti": 0.96}}}, "changes": {"from": "anatase TiO₂, stress-free", "1000 over the mean static permittivity": {"r²SCAN+rVV10": 33.2, "PBEsol": 33.9, "LDA": 32.4, "methods_agree_on_the_sign": "yes"}, "the permittivity between fields of ±1 MV/cm along the most polarisable axis": {"r²SCAN+rVV10": -33.6, "PBEsol": -37.6, "LDA": -32.0, "methods_agree_on_the_sign": "yes"}, "the gap, in eV": {"r²SCAN+rVV10": 0.41, "PBEsol": 0.54, "LDA": 0.52, "HSE06": 0.43, "dielectric-dependent hybrid": 0.9, "methods_agree_on_the_sign": "yes"}}, "r²SCAN+rVV10_structure": {"cell_A": [[3.547, 3.769, -0.32], [3.881, -4.087, 0.33], [-0.035, 0.815, -10.75]], "fractional_positions": {"Ti": "0.9043 0.5927 0.4887; 0.2353 0.2585 0.2314; 0.0609 0.9427 0.0035; 0.8323 0.1606 0.7817; 0.6750 0.8191 0.2316; 0.5687 0.4481 0.0030", "Nd": "0.3849 0.1114 0.5200; 0.3421 0.6597 0.7449", "O": "0.0965 0.2975 0.6852; 0.0040 0.9020 0.8341; 0.4371 0.0488 0.2882; 0.2969 0.2195 0.0488; 0.0876 0.3497 0.3976; 0.6100 0.9891 0.6820; 0.9506 0.0535 0.1918; 0.1404 0.7732 0.5694; 0.3146 0.7323 0.9753; 0.6060 0.4218 0.8304; 0.6191 0.4645 0.5686; 0.7995 0.7069 0.0624; 0.7741 0.7852 0.3848; 0.8120 0.2232 0.9762; 0.4482 0.5401 0.2087"}}, "notes_on_the_results": {"doubts": ["From some starts the learned potential relaxed the anatase cell into another structure, which it put about 164 meV per formula unit lower, so that cell is probably only metastable.", "The anatase cell is partly rebuilt, since its framework has 2 bonds that the ideal phase lacks."]}, "run_times": ["a search with the learned potential PET-MAD (23 atoms): 259 s on 16 vCPUs (AMD EPYC).", "a search with the learned potential PET-MAD (23 atoms): 338 s on 32 vCPUs (AMD EPYC).", "PBEsol relaxation in VASP, 3 runs (23 atoms): 253 to 713 s each on 16 vCPUs (AMD EPYC, Intel Xeon).", "PBEsol forces on displaced atoms in VASP, 5 runs (23 atoms): 852 to 1,767 s each on 16 vCPUs (AMD EPYC, Intel Xeon).", "r²SCAN+rVV10 relaxation in VASP (23 atoms): 726 s on 16 vCPUs (AMD EPYC).", "PBEsol permittivity and Born charges by perturbation theory in VASP, 2 runs (23 atoms): 614 to 663 s each on 16 vCPUs (AMD EPYC).", "r²SCAN+rVV10 forces on displaced atoms in VASP, 6 runs (23 atoms): 660 to 1,525 s each on 16 vCPUs (AMD EPYC, Intel Xeon).", "r²SCAN+rVV10 relaxation under constant forces in VASP, 3 runs (23 atoms): 470 to 1,233 s each on 16 vCPUs (AMD EPYC, Intel Xeon).", "r²SCAN+rVV10 levels on a fine mesh in VASP (23 atoms): 483 s on 16 vCPUs (AMD EPYC).", "PBEsol relaxation under constant forces in VASP, 2 runs (23 atoms): 153 to 204 s each on 16 vCPUs (AMD EPYC, Intel Xeon).", "PBEsol levels on a fine mesh in VASP, 2 runs (23 atoms): 225 to 341 s each on 16 vCPUs (AMD EPYC, Intel Xeon).", "LDA relaxation in VASP (23 atoms): 357 s on 16 vCPUs (AMD EPYC).", "LDA forces on displaced atoms in VASP, 6 runs (23 atoms): 87 to 730 s each on 16 vCPUs (AMD EPYC, Intel Xeon).", "LDA permittivity and Born charges by perturbation theory in VASP (23 atoms): 638 s on 16 vCPUs (AMD EPYC).", "LDA relaxation under constant forces in VASP, 2 runs (23 atoms): 104 to 159 s each on 16 vCPUs (AMD EPYC, Intel Xeon).", "LDA levels on a fine mesh in VASP (23 atoms): 199 s on 16 vCPUs (AMD EPYC).", "HSE06 single point in VASP (23 atoms): 520 s on 32 vCPUs (Intel Xeon).", "dielectric-dependent hybrid single point in VASP (23 atoms): 679 s on 32 vCPUs (AMD EPYC).", "a relaxation with the learned potential PET-MAD (23 atoms): 61 s on 8 vCPUs (Intel Xeon)."]}